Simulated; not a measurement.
{"formula": "Pd17Se15", "space_group": "Pm-3m", "property": "Bader charges", "method": {"name": "r²SCAN, with Bader's analysis of the density", "program": "our DFT code", "known_error": "In our tests on over 100 crystals, our DFT code's and VASP's mean charges of an element differed by 0.01 e in the median, and by about 0.3 e at most, in perchlorates, where our DFT code's match a calculation with all the electrons."}, "notes": ["Sites are numbered by element in the order of the structure's list, and are given only where an element's atoms differ by 0.05 e or more.", "A Bader charge is not an oxidation state: in a salt it's usually smaller, and in an alloy it also counts how the atoms share the space.", "Our own script averages the atoms' charges, and gives any maximum of the density on a bond between two like atoms of a non-metal or metalloid to those atoms.", "Electrons between the atoms, as in an electride, count as an atom's unless the density has a maximum there."], "values": {"mean_charges_e": {"Pd": 0.18, "Se": -0.2}, "charges_of_unlike_sites_e": {"Pd1": 0.31, "Pd2": 0.18, "Pd3": 0.17, "Pd4": 0.17, "Se1": -0.27, "Se2": -0.2, "Se3": -0.16}, "mean_basin_volumes_Å3": {"Pd": 18.2, "Se": 20.2}}, "structure": {"cell": {"a": 10.695}, "sites": [["Pd", "1a", 0, 0, 0], ["Pd", "3c", 0, 0.5, 0.5], ["Pd", "6f", 0.2598, 0.5, 0.5], ["Pd", "24m", 0.1486, 0.1486, 0.3499], ["Se", "6e", 0.2414, 0, 0], ["Se", "12i", 0, 0.3306, 0.3306], ["Se", "12j", 0.5, 0.2699, 0.2699]], "relaxed_in": "r²SCAN", "starting_structure": "a measured one from the Crystallography Open Database"}, "ground_state": {"method": "r²SCAN", "program": "our DFT code", "energy_above_hull_meV_per_atom": 0, "magnetic_order": "none"}, "run_times": {"this_property": ["Our DFT code, r²SCAN single point with Bader charges (64 atoms, 5×5×5 k-mesh): 93 s on 16 vCPUs (AMD EPYC)."]}}